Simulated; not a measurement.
{"formula": "Sr2PtIrO6", "space_group": "C2/m", "property": "core-level shift in X-ray photoemission", "of": {"line": "Sr 3d", "reference": "strontium, in space group 225"}, "method": {"name": "r²SCAN without spin–orbit coupling, with a core electron taken out of one atom in a supercell of 60 atoms, and the valence electrons relaxed (ΔSCF). Our own script subtracts the reference crystal's result", "program": "VASP 6.6.1, with our DFT code and pydefect 0.10.1 for a charged supercell's images", "known_error": "Our only tests on magnets were ten lines of Fe, Co, Ni, NiO, Co₃Sn₂S₂, CuBi₂O₄ and VN (to which r²SCAN gives moments), of which divalent Cu's lay 1.5 eV below the measured one, and the others from 0.7 below to 0.4 above, while in ionic oxides without moments most lines were about 1 eV too high."}, "notes": ["The hole leaves the supercell charged. The screening part includes a correction of +0.08 eV for its periodic images, with the electrons' permittivity of 9.7 to 47.1 that our DFT code gives in PBEsol+U.", "Counted from the valence band's top, as the known error's measurements of such crystals are too, a shift tells as much of that top as of the atom's charge. Counted from the Fermi level, as most spectra are, the line would lie higher by up to that top's real distance from the conduction band. The top is r²SCAN's, whose error differs between kinds of state, so a small shift between two crystals with unlike tops may be the functional's.", "A positive shift is a higher binding energy than the reference's. The initial-state part is from the level's depth in the ground state, and the screening part is positive where the hole is screened less well than in the reference. Satellites, vibrations and surfaces are left out.", "The level's depth is from the crystal's own cell, and the screening part from two runs of the supercell with the same settings, with the hole and without. There the hole's atom is a species of its own, and the others may have softer PAW files.", "The reference was calculated at its measured structure.", "The remaining notes are on the crystal's structure and ground state.", "The ground state's two gaps alone don't show whether spin–orbit coupling has inverted the bands.", "With spin–orbit coupling a gap in r²SCAN is usually too narrow, unless the bands are inverted, so it needn't be nearer the real one than the gap without.", "The magnetic orders were compared without spin–orbit coupling, which is strong on Ir, and can change which is lowest.", "r²SCAN can choose the wrong magnetic order, or give one to a crystal that really has none."], "caution": "The crystal's structure or ground state is in some doubt; see the notes after the results.", "values": {"binding_energy_from_the_valence_band_top_eV": 131.81, "binding_energy_shift_eV": -2.39, "initial_state_part_eV": -3.44, "screening_part_eV": 1.04, "counted_from": "the valence band's top", "reference_counted_from": "the Fermi level"}, "structure": {"cell": {"a": 10.709, "b": 5.384, "c": 4.956, "beta": 108.01}, "sites": [["Sr", "4i", 0.2282, 0, 0.713], ["Pt", "2a", 0, 0, 0], ["Ir", "2d", 0, 0.5, 0.5], ["O", "4i", 0.3302, 0, 0.2305], ["O", "8j", 0.0747, 0.2473, 0.3046]], "relaxed_in": "r²SCAN", "starting_structure": "a calculated one from the Alexandria database"}, "ground_state": {"method": "r²SCAN", "program": "our DFT code", "energy_above_hull_meV_per_atom": 35, "magnetic_order": "antiferromagnetic"}, "notes_on_the_results": {"notes": ["The spins were started in the crystal's antiferromagnetic order. The reference, strontium, is calculated with no moments allowed, so any shift includes what the moments themselves do.", "The remaining notes are on the crystal's structure and ground state.", "Without a U, the gap in r²SCAN of a compound with moments on an open d shell can be several times too narrow."]}, "run_times": {"this_property": ["Our DFT code, PBEsol+U DFPT permittivity and Born charges with their ground state (20 atoms, 120 k-points, 676-point k-mesh for the density and further k-points of its own for the field's response, spin-polarised): 8.1 min on 32 vCPUs (Intel Xeon).", "pydefect, image-charge correction: 2 s on 4 vCPUs (AMD EPYC).", "Its runs, timed or not, include those on its reference."]}}